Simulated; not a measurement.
{"formula": "Cd2Cr3O8", "space_group": "P-1", "property": "relaxed structure and formation energy", "method": {"name": "r²SCAN+U (U = 1 eV on Cr)", "program": "dft", "known_error": "On oxides and halides with a U in our tests, it missed measured formation enthalpies by 0.03 eV per atom and volumes by 1% on average. Its competing phases and elements may have used any of our builds. Put on one zero, their energies agreed within 0.13 meV per atom in nine of ten, but about one magnetic run in fifty ended in another state."}, "notes": ["A learned potential took the relaxation's first steps, and DFT finished it. No distortion of lower symmetry was looked for, except any that an order of spins or orbitals brings, so the crystal may be unstable against one.", "The hull is built from a list of measured and predicted phases of these elements, in the same method. Most of those were relaxed by a learned potential and then loosely by DFT, which in a few left the potential's cell as it was.", "The energies of the metals with a U, and of O₂, F₂ and Cl₂, each have a shift that is fitted to measured formation enthalpies.", "A label such as Cr1 counts that element's sites, in the structure's order.", "The formation energy is relative to hcp Cd, Cr's fitted energy and O₂'s fitted energy.", "r²SCAN+U can choose the wrong magnetic order, or give one to a crystal that really has none.", "With a U, an order of the d orbitals can distort a crystal far more than it really does."], "caution": "Some of these results are doubtful; see the notes after them.", "structure": {"cell": {"a": 4.989, "b": 5.892, "c": 6.169, "alpha": 116.93, "beta": 109.55, "gamma": 90.57}, "sites": [["Cd", "2i", 0.1749, 0.716, 0.4377], ["Cr", "1a", 0, 0, 0], ["Cr", "2i", 0.4905, 0.7412, 0.0062], ["O", "2i", 0.0993, 0.1306, 0.8086], ["O", "2i", 0.1043, 0.68, 0.7903], ["O", "2i", 0.4178, 0.0949, 0.2002], ["O", "2i", 0.4627, 0.6078, 0.2069]], "relaxed_in": "r²SCAN+U (U = 1 eV on Cr)", "before_relaxation": {"source": "a calculated one from the Open Quantum Materials Database", "space_group": "C2/m", "cell": {"a": 10.827, "b": 5.894, "c": 5.014, "beta": 110.11}, "sites": [["Cd", "4i", 0.2782, 0, 0.8321], ["Cr", "2a", 0, 0, 0], ["Cr", "4h", 0, 0.2589, 0.5], ["O", "4i", 0.1014, 0, 0.4111], ["O", "4i", 0.3972, 0, 0.5516], ["O", "8j", 0.1036, 0.2218, 0.8969]]}}, "values": {"formation_energy_eV_per_atom": -1.84, "energy_above_hull_meV_per_atom": 57, "band_gap_eV": 0.49, "gap_is_direct": false, "least_direct_gap_eV": 0.57, "density_g_per_cm3": 5.65, "volume_Å3_per_atom": 11.5, "magnetic_order": "ferromagnetic", "kind_of_order_is_decided_in_this_method": true, "net_moment_μB_per_formula_unit": 6.0, "dimensions_of_bonding": 3, "is_polar": false, "nearest_neighbours_Å": {"Cr–O": 1.78, "Cd–O": 2.21}, "neighbours": {"Cd": "6 O at 2.21 to 2.62 Å [distorted CdO₆ trigonal prism]", "Cr1 and Cr2": "6 O at 1.78 to 2.06 Å [CrO₆ octahedron, uneven bonds, angles 78 to 101°]", "O1": "2 Cr at 1.85 and 1.92 Å (104° apart) and 2 Cd at 2.21 and 2.62 Å", "O2": "2 Cr at 1.86 and 1.94 Å (99° apart) and 2 Cd at 2.24 and 2.41 Å", "O3": "3 Cr (1 at 1.95, 1 at 1.99 and 1 at 2.06 Å) and 1 Cd at 2.24 Å", "O4": "2 Cr at 1.78 and 1.94 Å (98° apart) and 1 Cd at 2.25 Å"}, "shortest_distances_of_other_pairs_Å": {"Cr–Cr": 2.81, "Cd–Cr": 3.26, "Cd–Cd": 3.56}, "lowest_mixture_of_other_formulas": [{"formula": "CdCr2O4", "space_group": "Fd-3m", "share_of_atoms": 0.538, "formation_energy_eV_per_atom": -2.118, "structure_is_from": "the Materials Project"}, {"formula": "CdCrO4", "space_group": "Cmcm", "share_of_atoms": 0.462, "formation_energy_eV_per_atom": -1.638, "structure_is_from": "the Materials Project"}], "energy_above_that_mixture_meV_per_atom": 57}, "notes_on_the_results": {"notes": ["The crystal's relaxation began in space group C2/m with 13 atoms in the primitive cell, and didn't keep that symmetry.", "Through its 6 O, Cd shares edges with 2 Cd and 3 Cr, and corners with 7 Cr. Through its 6 O, Cr1 shares edges with 2 Cd and 4 Cr, and corners with 6 Cd. Through its 6 O, Cr2 shares edges with 2 Cd and 4 Cr, and corners with 4 Cd.", "No other structure of this formula was found to lie lower.", "Occupations of the d shells' natural orbitals, out of 1 for each spin, with U = 1 eV on Cr: Cr1, majority 0.97 × 2, 0.43 × 2, 0.35 and minority 0.32, 0.30, 0.18, 0.13, 0.12; Cr2, majority 0.97, 0.95, 0.44, 0.43, 0.36 and minority 0.32, 0.30, 0.20, 0.13 × 2.", "The electrons with a U may settle in several states, and this is the lowest that a search found in this cell. The orbitals with a U have less symmetry than the starting structure, and the atoms were free to follow.", "The band gap is indirect, from a point near k = (−0.38, 0.05, 0.07) to the zone-boundary point k = (0, 0, 0.5). Both edges of the gap belong to the majority spin. The least direct gap within one spin lies at a point near k = (−0.45, 0.05, 0.07). Here k is in the reciprocal axes of the conventional cell.", "In our tests on oxides of tetravalent or pentavalent Cr, so narrow a gap in r²SCAN with a U was typically a quarter of HSE06's. So it may be several times too narrow, though the only one that we could set against measurement was too wide."]}, "run_times": {"relaxation_and_ground_state": ["The learned potential PET-OMat, first guess at the structure, which DFT may not use (13 atoms): 8 s on 4 vCPUs (AMD EPYC).", "r²SCAN+U single point, 11 runs (13 atoms): from 18 s (36 k-points, spin-polarised, light settings) to 54 s (60 k-points, spin-polarised) on 4 vCPUs (Intel Xeon), summing to 6.1 min.", "r²SCAN+U single point, 24 runs (spin-polarised): from 5 s (13 atoms, 80 k-points, light settings) to 35 s (26 atoms, 144 k-points) on 16 vCPUs, summing to 5.8 min.", "r²SCAN+U search for the lowest filling of the orbitals, 3 runs (13 atoms, spin-polarised, light settings): from 22 s (3×3×3 k-mesh) to 3.9 min (24 k-points) on 4 vCPUs (Intel Xeon), summing to 5.4 min.", "r²SCAN+U relaxation, 5 runs (spin-polarised): from 16 s (13 atoms, 288 k-points, 2 steps) to 86 s (26 atoms, 72 k-points, 11 steps) on 16 vCPUs, summing to 3.5 min.", "r²SCAN+U single point with band energies, 3 runs (13 atoms, 288 k-points, spin-polarised): from 13 s (bands at 89 k-points) to 31 s (bands at 15 k-points) on 16 vCPUs, summing to 63 s.", "Together these used 3.5 vCPU-hours."]}}